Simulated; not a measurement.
{"subject": "Diffusion of one Cr adatom on Al(100)", "series": ["Adatoms on Al(100), in which the adatom changes", "Cr adatoms on metals' fcc (100) faces, in which the substrate's metal changes"], "substrate": "The cell has Al₈₀ and one adatom, in 11.28 × 11.28 Å at 90°, and is 23.5 Å high. It was cut from the fcc crystal (a = 3.990 Å in r²SCAN+rVV10), with close-packed rows along x, and its lowest 32 atoms are held. The clean slab was relaxed in each semilocal method, also from one random shake, which found nothing lower by over 0.02 eV. No other reconstruction was tried, whatever the real face does.", "method": {"r²SCAN+rVV10": "Plane-wave PAW in the DFT code, with a cutoff of 510 eV (the middle of a smooth one), 3 × 3 k-points centred on Γ, Gaussian smearing of 0.15 eV extrapolated to zero, and a dipole correction. Spin is collinear, with a free moment. Each site and saddle is converged to 0.03 eV/Å on DFT's own forces, and each saddle's DFT curvature along its path is negative or nearly zero, unless a doubt says otherwise. Forces had an SCF tolerance of 1e-6 eV an atom, which is looser than the default. Each energy had the default, and the program's search for lower electronic states.", "PBEsol": "Converged in the same way at its own lattice constant (+0.6%), with a cutoff of 420 eV. Its points began at r²SCAN+rVV10's, and it had no search of its own for other sites or paths.", "RPBE": "Converged in the same way at its own lattice constant (+1.9%), with a cutoff of 420 eV. Its points began at r²SCAN+rVV10's, and it had no search of its own for other sites or paths.", "search": "The learned potential PET-OMat-S v1.0.0, corrected to this case's 15 r²SCAN+rVV10 points, proposed the structures. From 4 unlike places it found 1 site and traced 1 path between sites, and 2 exchanges with one surface atom, of which DFT followed the lowest if it came within about 0.6 eV of the hops. Every energy here is DFT's, but which sites a saddle joins, and the stability of each point in other directions, rest on that corrected potential.", "left_out": "The energies have no zero-point or thermal part, and no spin–orbit coupling. The cell is neutral, and the surface has no defects but those named."}, "known_errors": ["Against 87 measured barriers on flat faces, mostly of metals, r²SCAN+rVV10's median error is 26% (0.08 eV), more often too high than too low, which misses our mark of 20%. Between cases that share an adatom or a substrate and differ by over 0.1 eV, it has the right order in 169 of 186 pairs, with a mean error of 47% of the mean difference. The measurements have errors too, and those of different laboratories sometimes differ severalfold. On the 67 that all three have, the median errors are 25% in r²SCAN+rVV10, 26% in PBEsol and 19% in RPBE.", "Against 26 measured adsorption energies of metal atoms, nearly all on metals, r²SCAN+rVV10's median error is 26% (0.53 eV; always guessing the measured median gives 15%), and it binds too strongly in 21. That misses our mark of 10%.", "A harder search from other starts, begun on another potential, was made for 24 random cases of this sort. It changed none of 31 barriers by over 0.03 eV, and 2 more had a value in only one of the searches. Rearranged structures are only met by chance, and it met one over 0.1 eV below the usual search's lowest in 1 of those cases. In one its lowest site was 1.6 eV (20%) higher.", "In 15 random cases on flat metals, two more layers with a finer k-mesh and more vacuum changed barriers by a mean of 0.01 eV (2% of their mean size) and at most 0.03 eV, and adsorption energies by a mean of 0.04 eV (1% or less of their mean size) and at most 0.14 eV. In 1 case the larger cell gave no barrier. In one more the two cells' lowest sites were unlike structures, 2.8 eV apart.", "In 11 random cases on flat metals, a wider cell changed barriers by a mean of 0.01 eV (3% of their mean size) and at most 0.07 eV, and adsorption energies by a mean of 0.04 eV (1% of their mean size) and at most 0.11 eV. In one more the two cells' lowest sites were unlike structures, 1.1 eV apart."], "meanings": "An adsorption energy is from the clean slab and the free atom, and is negative where the atom binds. A barrier for hopping is the highest saddle on the lowest route that was found from the adatom's lowest site to a copy of it, less that site's energy. A structure counts as rearranged, and not as a site, if an atom of the slab has left its place, or if the adatom lies over 2 Å below where it would touch the slab from above (by covalent radii). In an exchange the adatom takes a surface atom's place, and that atom becomes the adatom. Its barrier also counts from the lowest site.", "energies_eV": {"barrier for hopping, in the easiest direction": {"r²SCAN+rVV10": 0.672, "PBEsol": 0.767, "RPBE": 0.661}, "barrier for exchange with a surface atom": {"r²SCAN+rVV10": 0.435, "PBEsol": 0.139, "RPBE": 0.198}, "adsorption energy": {"r²SCAN+rVV10": -2.539, "PBEsol": -2.865, "RPBE": -2.325}}, "agreement_between_methods": ["The barrier for hopping spans 0.106 eV among these 3 methods, or 15% of their mean size.", "The adsorption energy spans 0.540 eV among these 3 methods, or 21% of their mean size.", "Of the easiest hop and exchange, exchange is lower in r²SCAN+rVV10, PBEsol and RPBE.", "They agree on the sign of each energy that more than one of them gives."], "rates_per_second": {"about": "At 25, 100, 250 and 400 °C, for crossing one copy of that saddle from the site that its barrier counts from, by transition-state theory with no tunnelling or recrossing. Every method takes r²SCAN+rVV10's prefactors, which treat the adatom alone, on a held slab, as a quantum harmonic oscillator. The prefactors haven't been checked against measurements, and an error of 0.1 eV in a barrier changes a rate 49-fold at 25 °C and 5.6-fold at 400 °C.", "hopping, in the easiest direction": {"prefactor": "4.5e12, 4.5e12, 4.5e12, 4.5e12 (from vibrations of 4.1, 4.1 and 4.6 THz at the site, and 3.6 and 4.9 THz across the saddle)", "r²SCAN+rVV10": "2.0e1, 3.8e3, 1.5e6, 4.2e7", "PBEsol": "4.9e-1, 2.0e2, 1.8e5, 8.1e6", "RPBE": "3.0e1, 5.3e3, 1.9e6, 5.0e7", "fastest_over_slowest": "62, 27, 10, 6.2"}, "exchange with a surface atom": {"prefactor": "4.5e12, 4.5e12, 4.5e12, 4.5e12 (assumed to be that for hopping in the easiest direction, so these rates may be tenfold off or more)", "note": "The barrier is under 3 kT from 400 °C in PBEsol. The motion is then no longer by separate hops, and the rate is only a scale.", "r²SCAN+rVV10": "2.0e5, 6.0e6, 2.9e8, 2.5e9", "PBEsol": "2.0e10, 6.0e10, 2.1e11, 4.1e11", "RPBE": "2.0e9, 9.5e9, 5.5e10, 1.5e11", "fastest_over_slowest": "1.0e5, 9.9e3, 7.1e2, 1.6e2"}}, "routes_in_r²SCAN+rVV10": {"barrier for hopping, in the easiest direction": "Routes of this height span the whole plane. On the corrected potential one of them has 1 move, of 2.8 Å, and advances by (0.0, -2.8) Å.", "barrier for exchange with a surface atom": "On the corrected potential the Al atom that is pushed out ends 4.0 Å from where the adatom was."}, "sites_and_saddles_in_r²SCAN+rVV10": {"lowest site": {"place": "a fourfold hollow", "nearest_neighbours_A": "4 Al at 2.65", "height_over_the_clean_slab's_outermost_atom_A": 1.63, "most_displaced_atom_of_the_slab": "Al, by 0.09 Å", "adatom's_Hirshfeld_moment_muB": 4.33, "cell's_moment_muB": 4.2, "change_in_the_work_function_eV": -0.39, "atoms_around_the_adatom_A": "Cr 0.00 0.00 0.00; Al -1.47 1.47 -1.65; Al -1.47 -1.47 -1.65; Al 1.47 1.47 -1.65; Al 1.47 -1.47 -1.65; Al 0.00 0.00 -3.64"}, "saddle of the hop": {"energy_over_the_lowest_site_eV": 0.672, "place": "a bridge", "nearest_neighbours_A": "2 Al at 2.57", "height_over_the_clean_slab's_outermost_atom_A": 1.92, "most_displaced_atom_of_the_slab": "Al, by 0.19 Å", "adatom's_Hirshfeld_moment_muB": 4.61, "cell's_moment_muB": 4.47, "change_in_the_work_function_eV": -0.55, "adatom's_rough_share_of_the_motion_along_the_path": 0.93, "atoms_around_the_adatom_A": "Cr 0.00 0.00 0.00; Al 1.54 0.00 -2.06; Al -1.55 0.00 -2.06; Al 1.40 -2.80 -1.88; Al -1.40 -2.80 -1.88; Al 1.40 2.80 -1.88; Al -1.40 2.80 -1.88"}, "saddle of the exchange": {"energy_over_the_lowest_site_eV": 0.435, "nearest_neighbours_A": "2 Al at 2.54, 1 Al at 2.61, 1 Al at 2.73, 1 Al at 2.92", "height_over_the_clean_slab's_outermost_atom_A": 0.96, "most_displaced_atom_of_the_slab": "Al, by 1.39 Å, with its neighbours 2 Al at 2.54, 1 Cr at 2.61, 1 Al at 2.83, 1 Al at 2.85 Å", "adatom's_Hirshfeld_moment_muB": 4.13, "cell's_moment_muB": 4.24, "change_in_the_work_function_eV": -0.13, "adatom's_rough_share_of_the_motion_along_the_path": 0.43, "atoms_around_the_adatom_A": "Cr 0.00 0.00 0.00; Al 2.04 -1.15 -0.99; Al -1.15 2.04 -0.99; Al -1.84 -1.84 -0.24; Al 1.82 1.82 -0.91; Al 0.38 0.38 -2.87; Al 0.43 -2.43 -2.94; Al -2.43 0.43 -2.94"}, "end of the exchange": {"nearest_neighbours_A": "1 Al at 2.66, 1 Al at 2.72, 1 Al at 2.73, 2 Al at 2.75, 2 Al at 2.78, 2 Al at 2.90", "height_over_the_clean_slab's_outermost_atom_A": -0.15, "most_displaced_atom_of_the_slab": "Al, by 2.52 Å, with its neighbours 2 Al at 2.60, 1 Al at 2.62, 1 Cr at 2.66 Å", "place": "in the place of the atom that it pushed out", "adatom's_Hirshfeld_moment_muB": 3.56, "cell's_moment_muB": 2.99, "change_in_the_work_function_eV": -0.04, "atoms_around_the_adatom_A": "Cr 0.00 0.00 0.00; Al -1.46 -1.46 1.68; Al 1.37 1.37 -1.91; Al -1.47 -1.47 -1.78; Al -1.45 1.37 -1.90; Al 1.37 -1.45 -1.90; Al 2.78 -0.05 0.12; Al -0.05 2.78 0.12; Al -2.90 0.06 0.13; Al 0.06 -2.90 0.13; Al -0.05 -0.05 -3.91; Al 2.77 2.77 0.14; Al -2.88 2.81 0.14; Al 2.81 -2.88 0.14"}}, "clean_surface": {"work_function_eV": {"r²SCAN+rVV10": 4.42, "PBEsol": 4.35, "RPBE": 4.24}}, "free_atom": {"moment_muB": {"r²SCAN+rVV10": 6.0, "PBEsol": 6.0, "RPBE": 6.0}}, "run_times": ["r²SCAN+rVV10 relaxation of a bulk metal in the DFT code (1 atoms): 7 s on 8 vCPUs (AMD EPYC).", "r²SCAN+rVV10 relaxation of a clean slab (80 atoms): 103 s on 16 vCPUs (AMD EPYC).", "search for sites and paths on the learned potential PET-OMat-S v1.0.0 (81 atoms): 92 s on 8 vCPUs (AMD EPYC).", "r²SCAN+rVV10 single points that steer the search in the DFT code, 4 runs (81 atoms): 10 to 20 s each on one H100.", "search for sites and paths on the learned potential PET-OMat-S v1.0.0, corrected to the DFT points so far, 2 runs (81 atoms): 157 to 165 s each on 8 vCPUs (AMD EPYC).", "r²SCAN+rVV10 points that settle a minimum, and its search for lower states, in the DFT code, 2 runs (81 atoms): 27 to 29 s each on one H100.", "r²SCAN+rVV10 points that settle a saddle, and its search for lower states, in the DFT code, 2 runs (81 atoms): 29 to 33 s each on one H100.", "r²SCAN+rVV10 single point of a clean slab, with the search for lower states, in the DFT code (80 atoms): 321 s on 16 vCPUs (AMD EPYC 9755).", "r²SCAN+rVV10 states of a free atom in the DFT code (1 atoms): 31 s on 8 vCPUs (AMD EPYC).", "r²SCAN+rVV10 single points for the adatom's vibrations in the DFT code, 2 runs (81 atoms): 24 to 31 s each on one H100.", "PBEsol relaxation of a bulk metal in the DFT code (1 atoms): 5 s on 8 vCPUs (AMD EPYC).", "PBEsol relaxation of a clean slab, 2 runs (80 atoms): 9 to 56 s each on 16 vCPUs (AMD EPYC).", "PBEsol single point of a clean slab, with the search for lower states, in the DFT code (80 atoms): 77 s on 16 vCPUs (AMD EPYC).", "PBEsol states of a free atom in the DFT code (1 atoms): 10 s on 8 vCPUs (AMD EPYC).", "PBEsol points that settle a minimum, and its search for lower states, in the DFT code (81 atoms): 24 s on one H100.", "PBEsol points that settle a saddle, and its search for lower states, in the DFT code, 2 runs (81 atoms): 26 to 40 s each on one H100.", "RPBE relaxation of a bulk metal in the DFT code (1 atoms): 6 s on 8 vCPUs (AMD EPYC).", "RPBE relaxation of a clean slab, 2 runs (80 atoms): 12 to 65 s each on 16 vCPUs (AMD EPYC).", "RPBE single point of a clean slab, with the search for lower states, in the DFT code (80 atoms): 87 s on 16 vCPUs (AMD EPYC).", "RPBE states of a free atom in the DFT code (1 atoms): 10 s on 8 vCPUs (AMD EPYC).", "RPBE points that settle a minimum, and its search for lower states, in the DFT code (81 atoms): 22 s on one H100.", "RPBE points that settle a saddle, and its search for lower states, in the DFT code, 2 runs (81 atoms): 23 to 34 s each on one H100."]}